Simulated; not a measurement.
{"formula": "Y5Ir2Pb", "space_group": "I4/mcm", "property": "plasma frequency and Fermi velocity", "method": {"name": "r²SCAN", "program": "The DFT code and BoltzTraP2 26.3.1", "known_error": "In our tests on 28 metals, its plasma frequencies missed the measured ones by 13% in the median and were mostly too high, most of all in the magnets Fe and FeSn, at 1.7 and 2.6 times the measured."}, "notes": ["BoltzTraP2 interpolated the bands from 2266 irreducible k-points. The sums over the Fermi surface are at 300 K, without spin–orbit coupling. The plasma frequency is Drude's, unscreened. All electrons are taken to have one mean free path λ, which isn't calculated. Correlations that make electrons heavier are left out.", "These are the figures of the magnetic order that is given, and can change much with that order."], "caution": "The crystal's structure or ground state is in some doubt; see the notes after the results.", "structure": {"cell": {"a": 7.749, "c": 13.789}, "sites": [["Y", "4c", 0, 0, 0], ["Y", "16l", 0.1585, 0.6585, 0.1322], ["Ir", "8h", 0.36, 0.86, 0], ["Pb", "4a", 0, 0, 0.25]], "relaxed_in": "r²SCAN", "starting_structure": "a calculated one from the Materials Cloud three-dimensional crystals database, as copied in the data set Massive Atomic Diversity"}, "values": {"plasma_frequency_eV": 2.16, "rms_fermi_velocity_1e5_m_per_s": 2.25, "resistivity_times_mean_free_path_1e-16_ohm_m2": 26.9, "lowest_plasma_frequency_eV": 2.15, "highest_plasma_frequency_eV": 2.18, "resistivity_times_mean_free_path_along_best_axis_1e-16_ohm_m2": 24.6, "resistivity_times_mean_free_path_along_worst_axis_1e-16_ohm_m2": 28.2, "spin_polarisation_of_current_percent": -18}, "ground_state": {"method": "r²SCAN", "program": "dft", "energy_above_hull_meV_per_atom": 23, "magnetic_order": "ferromagnetic", "kind_of_order_is_decided_in_this_method": false}, "notes_on_the_results": {"notes": ["The plasma frequency is 2.15 eV in the ab plane and 2.18 along c, with a root mean square of 2.16.", "The resistivity times λ is 28.2 × 10⁻¹⁶ Ω m² in the ab plane and 24.6 along c, with a harmonic mean of 26.9.", "The mean plasma frequency is 1.38 eV for the majority spin and 1.66 eV for the minority spin, which add in squares. In these sums the two spins have 0.50 and 0.41 states per eV and atom, with root-mean-square velocities of 1.95 and 2.57 × 10⁵ m/s. With one relaxation time, the current's spin polarisation is 18%, in favour of the minority spin.", "The remaining notes are on the crystal's structure and ground state.", "The magnetic order is undecided, since the lowest states are too close to rank with confidence. DFT often gives a metal weak moments that the real one lacks, so this one's may not be real."]}, "run_times": {"this_property": ["r²SCAN single point with band energies, 16 runs (16 atoms, 245 k-points, spin-polarised): from 45 s (bands at 27 k-points) to 2.5 min (bands at 453 k-points) on 16 vCPUs (AMD EPYC), summing to 28 min.", "BoltzTraP2, band interpolation and Boltzmann transport, 6 runs (16 atoms, 20 bands): from 4 s (27 irreducible k-points) to 49 s (2,266 irreducible k-points) on 4 vCPUs (Intel Xeon), summing to 77 s.", "Together these used 7.4 vCPU-hours."]}}